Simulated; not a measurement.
{"formula": "Fe5B2", "space_group": "Cmmm", "property": "plasma frequency and Fermi velocity", "method": {"name": "r²SCAN", "program": "The DFT code and BoltzTraP2 26.3.1", "known_error": "In our tests on 28 metals, its plasma frequencies missed the measured ones by 13% in the median and were mostly too high, most of all in the magnets Fe and FeSn, at 1.7 and 2.6 times the measured."}, "notes": ["BoltzTraP2 interpolated the bands from 495 irreducible k-points. The sums over the Fermi surface are at 300 K, without spin–orbit coupling. The plasma frequency is Drude's, unscreened. All electrons are taken to have one mean free path λ, which isn't calculated. Correlations that make electrons heavier are left out.", "These are the figures of the magnetic order that is given, and can change much with that order.", "The remaining notes are on the crystal's structure and ground state.", "r²SCAN puts the magnetic metals Cr, Fe and Co too low in energy beside many of their compounds, so one that has been made can seem unstable, most of all where that element is among its competing phases.", "r²SCAN can give a metal moments that are too large, or that the real one lacks, and can choose the wrong order."], "structure": {"cell": {"a": 2.9, "b": 16.402, "c": 2.862}, "sites": [["Fe", "2a", 0, 0, 0], ["Fe", "4i", 0, 0.1797, 0], ["Fe", "4j", 0, 0.4138, 0.5], ["B", "4j", 0, 0.2805, 0.5]], "relaxed_in": "r²SCAN", "starting_structure": "a calculated one from the Alexandria database"}, "values": {"plasma_frequency_eV": 4.04, "rms_fermi_velocity_1e5_m_per_s": 4.11, "resistivity_times_mean_free_path_1e-16_ohm_m2": 14.3, "lowest_plasma_frequency_eV": 3.5, "highest_plasma_frequency_eV": 4.53, "resistivity_times_mean_free_path_along_best_axis_1e-16_ohm_m2": 11.4, "resistivity_times_mean_free_path_along_worst_axis_1e-16_ohm_m2": 17.7, "spin_polarisation_of_current_percent": 67}, "ground_state": {"method": "r²SCAN", "program": "dft", "energy_above_hull_meV_per_atom": 21, "magnetic_order": "ferromagnetic"}, "notes_on_the_results": {"notes": ["The plasma frequency is 4.53 eV along c, 4.01 along a and 3.50 along b, with a root mean square of 4.04.", "The resistivity times λ is 11.4 × 10⁻¹⁶ Ω m² along c, 15.4 along a and 17.7 along b, with a harmonic mean of 14.3.", "The mean plasma frequency is 3.69 eV for the majority spin and 1.63 eV for the minority spin, which add in squares. In these sums the two spins have 0.20 and 0.16 states per eV and atom, with root-mean-square velocities of 5.04 and 2.49 × 10⁵ m/s. With one relaxation time, the current's spin polarisation is 67%, in favour of the majority spin."]}, "run_times": {"this_property": ["r²SCAN single point with band energies, 3 runs (7 atoms, 1,260 k-points, spin-polarised): from 11 s (bands at 192 k-points) to 13 s (bands at 495 k-points) on 16 vCPUs (AMD EPYC), summing to 35 s.", "BoltzTraP2, band interpolation and Boltzmann transport, 2 runs (7 atoms, 14 bands): 12 s (192 irreducible k-points) and 13 s (495 irreducible k-points) on 4 vCPUs (Intel Xeon).", "Together these used 11 vCPU-minutes."]}}